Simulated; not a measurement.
{"fragment": "cyclo[CH2CH2CH2CH2CHCH]", "formula": "C6H10", "face": "W(110)", "about": "Part of a network of reactions for the thermal atomic layer deposition of W on itself. The slab was cut from the crystal at rev-vdW-DF2's lattice (a = 3.172 Å), and is 6.7 Å thick, with its lowest 50% of atoms held. In rev-vdW-DF2's tests of this slab with Cl, CO and an adatom, a finer k-mesh than the energies' moved an energy of adsorption by up to 0.04 eV (2.1%), a wider cell (where the site was the same) by 0.010 eV (0.5%), and more held layers by 0.02 eV (0.8%), where the percentages are of those energies' mean size.", "method": "Plane-wave PAW DFT. rev-vdW-DF2 made the structures and vibrations, from starts that learned potentials proposed, and r²SCAN+rVV10, optB88-vdW and RPBE are single points on those structures. optB88-vdW is close kin to rev-vdW-DF2, so their agreement shows little, and RPBE has no dispersion, so it binds large fragments too weakly. A star marks what is adsorbed. Each fragment is alone in its cell on a clean face, where a film that grows is crowded and rough. Energies are electronic, with no zero-point energy unless they say so. The slab is W64, with its lowest 32 atoms held, in a cell of 1.14 nm² by 25 Å, with a dipole correction. Its k-mesh is 3×3 for structures and 3×3 for energies, which are extrapolated from a Gaussian smearing of 0.2 eV. Each energy had a search for lower electronic states. rev-vdW-DF2's also tested for a magnet, and the other methods have spin only where it found one. Free molecules and solids were relaxed in rev-vdW-DF2 too, in cells and meshes of their own, and each method has one cutoff for them and the slab. Atoms count as bonded within 1.22 times the sum of their covalent radii plus 0.1 Å, and hollows of different stacking aren't told apart. Wavenumbers are with the slab held still, so by the reduced mass the stretch of a bond to one of its atoms is too low, by up to about half where that atom is much the lighter.", "search": "The learned potential PET-MAD relaxed 112 starts, which were made by docking it at random sites. It then tried 96 changes to the lowest. Another learned potential relaxed 144 more starts. DFT relaxed 5 of the proposed structures.", "known_errors": ["Against 9 binding energies of H, O and small molecules on Ru, Rh and Ir, derived from measurements, the mean absolute error was 0.33 eV (29% of the mean size) in rev-vdW-DF2, 0.49 (43%) in r²SCAN+rVV10, 0.33 (29%) in optB88-vdW and 0.29 (25%) in RPBE. In rev-vdW-DF2, all of them were too strong. RPBE's error is mostly that of NH₃ and two alkanes, which it binds too weakly or not at all. In rev-vdW-DF2, 7 differences between them of over 0.2 eV (0.61 on average) were 25% off, and 100% had the right sign. So rev-vdW-DF2 missed our pass mark (0.2 eV and 25%, with differences under 50% off and 85% right in sign). Trends between faces are barely tested. No measured case had a halogen, a precursor or a large ligand, or was on Mo or a compound.", "A random 75 early fragments were searched again, about three times as hard and from another seed. In rev-vdW-DF2 that found a state over 0.1 eV lower (3% of a mean formation energy) in 6 of them, by at most 0.8 eV. The larger ones among them had had about 50 to 65 starts on PET-MAD, where later ones have 112."], "adsorption_energy_eV": {"reaction": "cyclo[CH2CH2CH2CH2CHCH](g) → cyclo[CH2CH2CH2CH2CHCH]*", "rev-vdW-DF2": -1.85, "r²SCAN+rVV10": -2.24, "optB88-vdW": -1.68, "RPBE": -0.47, "range": "1.77 eV, 113% of their mean size (0.56 eV without RPBE)", "signs": "agree"}, "formation_energy_eV": {"reaction": "6 CH4(g) → cyclo[CH2CH2CH2CH2CHCH]* + 7 H2(g)", "rev-vdW-DF2": 3.38, "r²SCAN+rVV10": 3.67, "optB88-vdW": 3.53, "RPBE": 5.56, "range": "2.18 eV, 54% of their mean size (0.29 eV without RPBE)", "signs": "agree"}, "desorption": {"about": "Whole, by detailed balance with an ideal gas, assuming that every collision sticks with no barrier, on 15 sites a nm². It may react sooner. The adsorbate's atoms vibrate harmonically on a rigid slab, with imaginary modes and those under 50 cm⁻¹ raised to that, which understates the entropy of what is loosely bound.", "°C": [200, 300, 400], "rev-vdW-DF2_zero_point_change_on_adsorbing_eV": -0.09, "free_energy_of_adsorption_at_10_Pa_eV": {"rev-vdW-DF2": [-0.59, -0.31, -0.04], "r²SCAN+rVV10": [-0.98, -0.7, -0.43], "optB88-vdW": [-0.42, -0.14, 0.13], "RPBE": [0.79, 1.07, 1.35]}, "log10_rate_constant_per_s": {"rev-vdW-DF2": [-2.4, 1.1, 3.6], "r²SCAN+rVV10": [-6.5, -2.3, 0.7], "optB88-vdW": [-0.5, 2.7, 4.9], "RPBE": [12.4, 13.3, 14.0], "range": [18.9, 15.6, 13.3], "range_without_RPBE": [6.0, 5.0, 4.2]}}, "in_rev-vdW-DF2": {"bonded": "C to 2 W; H to 1 W (×3); C to 3 W; C to 1 W", "bonds_to_the_slab_Å": {"C1–W(s)": [2.19, 2.51], "H2–W(s)": [2.08], "C3–W(s)": [2.36, 2.39, 2.47], "H4–W(s)": [1.96], "C5–W(s)": [2.65], "H7–W(s)": [2.11]}, "own_bonds_Å": {"C1–H2": 1.15, "C1–C3": 1.52, "C3–H4": 1.18, "C3–C5": 1.53, "C5–H7": 1.15, "C5–C8": 1.53, "C8–C11": 1.53, "C1–C14": 1.54, "C11–C14": 1.53}, "bader_charge_e": -0.81, "bader_charges_e": {"C1": -0.36, "C3": -0.44, "C5": -0.01, "C8": 0.05, "C11": 0.05, "C14": 0.05}, "work_function_eV": {"clean": 5.02, "with_it": 4.12}, "d_band_centre_of_the_bonded_atoms_when_clean_eV": 0.0, "largest_move_of_a_slab_atom_Å": 0.1, "wavenumbers_cm-1": "68 81 116 174 206 226 318 340 418 446 499 629 751 768 838 867 870 945 982 1007 1030 1044 1084 1100 1118 1169 1220 1233 1273 1281 1299 1311 1318 1389 1422 1432 1436 1468 2059 2361 2369 2900 2912 2923 2942 2968 2975 2979", "poses_and_their_eV_above_it_on_the_structures_mesh": [["C to 2 W; H to 1 W (×3); C to 3 W; C to 1 W", 0.0], ["C to 3 W; H to 1 W (×3); C to 2 W; C to 1 W", 0.0], ["C to 2 W (×2); H to 1 W (×2)", 0.07], ["C to 3 W; H to 1 W (×2); C to 2 W", 0.12]], "structure_Å": "C1 0.00 0.00 1.94; H2 -1.14 -0.09 2.05; C3 0.53 -1.42 1.75; H4 -0.42 -2.11 1.90; C5 1.60 -1.98 2.68; H6 1.18 -2.83 3.24; H7 2.49 -2.47 2.13; C8 2.20 -0.94 3.62; H9 2.78 -1.46 4.40; H10 2.91 -0.30 3.07; C11 1.10 -0.07 4.23; H12 0.32 -0.70 4.69; H13 1.51 0.56 5.03; C14 0.49 0.83 3.14; H15 1.25 1.55 2.83; H16 -0.36 1.41 3.53; W(s) -1.66 0.36 0.08; W(s) 1.07 0.30 0.05; W(s) -0.75 -2.33 -0.02; W(s) 2.01 -2.27 0.08"}, "run_times": ["a search for a fragment's poses with the learned potential PET-MAD (80 atoms): 386 s on 16 vCPUs (AMD EPYC).", "relaxations with a learned potential, and not DFT (80 atoms): 15 s on one shared H100.", "rev-vdW-DF2 relaxation of a slab, 6 runs (64 to 80 atoms): 78 to 1,548 s each on 16 vCPUs (Intel Xeon).", "rev-vdW-DF2 single point on a slab, with a search for lower electronic states, 3 runs (64 to 80 atoms): 122 to 405 s each on 16 vCPUs (AMD EPYC, Intel Xeon).", "r²SCAN+rVV10 single point on a slab, with a search for lower electronic states, 2 runs (64 to 80 atoms): 151 to 370 s each on 16 vCPUs (AMD EPYC, Intel Xeon).", "optB88-vdW single point on a slab, with a search for lower electronic states, 2 runs (64 to 80 atoms): 45 to 59 s each on 16 vCPUs (AMD EPYC).", "RPBE single point on a slab, with a search for lower electronic states, 2 runs (64 to 80 atoms): 29 to 63 s each on 16 vCPUs (AMD EPYC, Intel Xeon).", "rev-vdW-DF2 force constants of an adsorbate by finite differences in the DFT code, 3 runs (80 atoms): 1,414 to 2,960 s each on 16 vCPUs (Intel Xeon)."]}